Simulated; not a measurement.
{"material": "amorphous Zr₇₁Ta₁₉Cu₁₀", "nominal_atomic_percent": {"Cu": 10.0, "Ta": 19.0, "Zr": 71.0}, "how_its_cells_were_made": "The learned potential PET-MAD-S 1.6 cooled 6 melts of about 100 atoms (starting temperature 2100 to 2400 K) at 16 to 50 K/ps, with its pressure corrected to DFT's, to 45% of their starting temperature, and then to 300 K in a few ps. VASP, in r²SCAN at one k-point, without spin, then relaxed each glass's atoms and volume at 0 K. So fast a quench leaves more disorder than a real glass has, and the composition may really crystallise or unmix.", "cell": "Number 1 of 6. One cell's values scatter about the glass's.", "atoms_in_the_cell": {"Cu": 10, "Ta": 18, "Zr": 69}, "structure": {"method": "A learned potential's quench, relaxed in r²SCAN by VASP.", "cubic_cell_side_angstrom": 12.715, "positions_angstrom": {"Cu": [[11.08, 2.97, 11.7], [1.53, 6.48, 12.0], [11.62, 4.61, 10.07], [7.57, 0.69, 8.6], [0.3, 6.07, 8.09], [2.26, 2.69, 1.27], [0.14, 3.95, 2.67], [2.33, 9.82, 9.4], [3.85, 3.01, 6.93], [0.04, 9.95, 8.27]], "Ta": [[9.98, 6.06, 5.32], [9.83, 0.15, 1.59], [8.2, 6.16, 0.8], [7.48, 5.13, 8.76], [8.77, 4.6, 11.35], [4.41, 7.5, 6.44], [4.61, 9.99, 7.98], [1.48, 1.97, 11.29], [6.8, 3.65, 0.5], [8.77, 7.98, 7.11], [10.35, 9.3, 9.1], [11.58, 0.4, 12.2], [4.85, 5.12, 8.34], [9.79, 8.59, 1.23], [3.79, 2.71, 9.74], [5.51, 5.74, 1.7], [8.87, 3.97, 6.3], [1.64, 12.38, 0.27]], "Zr": [[9.87, 12.14, 9.61], [11.65, 7.95, 6.8], [10.84, 8.61, 3.94], [4.21, 0.98, 5.26], [2.53, 5.41, 2.34], [7.53, 10.5, 8.66], [4.59, 4.85, 4.7], [3.63, 0.44, 2.37], [11.67, 4.05, 7.1], [10.92, 6.6, 12.05], [6.83, 12.17, 5.93], [0.3, 4.35, 0.12], [7.77, 4.48, 3.37], [3.32, 7.18, 9.79], [2.12, 11.64, 7.28], [0.18, 7.84, 10.08], [9.21, 2.9, 9.06], [6.27, 7.75, 8.73], [4.4, 1.56, 12.44], [9.65, 3.13, 1.3], [10.72, 5.85, 2.35], [6.65, 9.37, 5.8], [6.84, 0.42, 1.24], [3.73, 10.38, 5.24], [11.9, 12.2, 7.27], [2.31, 5.12, 6.7], [6.66, 8.72, 0.87], [3.24, 12.32, 10.37], [1.49, 4.53, 9.81], [1.82, 1.72, 8.08], [0.18, 7.83, 1.39], [2.16, 3.0, 4.22], [1.86, 9.65, 11.99], [4.51, 11.05, 0.33], [6.85, 6.07, 6.01], [8.47, 7.99, 10.97], [11.48, 9.96, 11.83], [0.01, 1.37, 2.04], [0.24, 10.14, 5.03], [4.84, 7.96, 3.39], [4.83, 0.33, 8.07], [6.34, 12.44, 10.79], [8.55, 10.8, 3.15], [10.84, 12.58, 4.21], [5.14, 9.57, 10.77], [6.03, 6.09, 11.33], [2.47, 10.05, 2.27], [4.91, 3.0, 2.61], [1.55, 12.44, 4.19], [9.55, 1.21, 6.55], [1.97, 8.31, 7.22], [8.75, 1.37, 11.77], [2.1, 7.67, 4.3], [10.64, 3.1, 4.07], [0.0, 1.77, 5.55], [3.65, 4.46, 12.19], [12.71, 5.72, 4.74], [6.54, 2.77, 6.89], [12.02, 10.87, 1.91], [10.08, 6.2, 8.79], [7.89, 1.5, 3.9], [3.64, 7.61, 0.35], [0.39, 11.94, 10.14], [9.64, 10.57, 6.35], [6.43, 2.95, 10.31], [7.97, 7.63, 3.43], [8.58, 10.99, 12.37], [11.87, 1.86, 9.39], [5.65, 10.96, 3.15]]}}, "density": {"method": "The volume that VASP's r²SCAN gave after the learned potential's quench.", "known_error": "Against 31 measured amorphous metals it was 3% high on average, and its root-mean-square error in a change was 9%.", "g_per_cm3": 8.23}, "resistivity": {"method": "Calculated by the Kubo–Greenwood formula, in r²SCAN without spin, by our plane-wave PAW DFT code, at 500 eV on a shifted 3×3×3 mesh. The formula's delta function is broadened to a half-width of 0.1 eV at 1/e of its height. The conductivity is averaged over the axes. The structure is VASP's relaxed one, with no thermal motion, so the temperature enters only by the Fermi function. Spin–orbit coupling, localisation beyond the cell, and a real sample's impurities, voids and surfaces are left out.", "known_error": "It narrowly missed our bar on 93 measured amorphous metals with under 40% of Mn, Fe and Co. It was about 10% low on average, and the root-mean-square error of the logarithm was 26% (32% among films), against 53% for one constant. By a split made afterwards, the 71 that are based on transition metals give 21% against 28%, with 83% of clearly different pairs in the right order, where our bar is 85%. All ten that measure over 300 µΩ cm came out at 0.4 to 0.7 of that. Only one of the 93 held nitrogen, and none was a boride or phosphide of an early transition metal.", "cautions": ["Some of these results are doubtful; see the notes after them."], "at_300_k_microohm_cm": 151.0, "at_other_broadenings_microohm_cm": {"0.05 eV": 159.0, "0.2 eV": 146.0, "0.4 eV": 138.0}, "notes_on_the_results": {"cautions": ["In this cell, Bragg reflections are stronger than in most of our glasses, and such partial order can lower the resistivity.", "In this cell, the program found no broadening at which the conductivity is level at 300 K.", "Among the checked alloys that were calculated at 100 to 200 µΩ cm, one constant did as well as this method (22%), so a small difference from another such alloy may not be real."]}}, "density_of_states": {"method": "Our sums over the same levels, in r²SCAN without spin, by our plane-wave PAW DFT code, each broadened by exp(−x²/s²) with s = 0.15 eV, and counting both spins.", "known_error": "It wasn't checked against measurements. A measured Sommerfeld coefficient is larger than the bare one, by the electrons' coupling to vibrations and spins.", "at_the_fermi_level_per_ev_and_atom": 1.0}, "run_times": ["r²SCAN ground state and Kubo–Greenwood sums in our DFT code (97 atoms): 395 s on 16 vCPUs (AMD EPYC)."]}